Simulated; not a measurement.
{"material": "P6/mmm FeSn(10-10) on Pm-3m ScAl₃(110)", "family": "joints between two conductors", "design": {"substrate": "ScAl3", "film": "FeSn", "fit": 1}, "method": "One abrupt interface between two stoichiometric slabs in vacuum, at 0 K, with the film strained to the substrate. Indices are on the axes of each space group's standard setting. Each crystal was relaxed beforehand in r²SCAN+rVV10 in VASP. The learned potential PET-MAD ranked its faces and endings, and with D3 chose the arrangement, and but for magnetic metals and some other magnets set the film's thinning and inner displacements and each slab's far face, which DFT holds as they are. r²SCAN+rVV10 in our DFT code (PAW, 480 eV, dipole correction) relaxed up to 6 Å on each side of the interface, and the same atoms of each slab alone, for up to three pairs of endings. The values are those of the pair with the highest work of separation less the cost of its two cuts, which is the potential's less what the bare slabs gain in DFT.", "check_against_measurements": {"summary": "The works were compared with published values for 30 pairs. The 6 pairs of solid elements, whose values rest on estimated surface energies, were 0.27 J/m² off (root mean square), but the 24 of a metal on a carbide, nitride or boride, mostly measured as liquid drops and then raised by 28% (the median by which the solid metals' calculated surface energies exceed their liquids' measured surface tensions), were 1.3 J/m² too high on average, and their differences hardly beat predicting none (1.15 against 1.26 J/m²). The work functions of 41 faces, nearly all of elements, were 0.31 eV off, and 0.11 eV too low on average. Works between other compounds, and the distance, are unchecked. About a fifth of the library was added after this comparison: most of its magnets, ordered alloys and semimetals, every crystal of over 24 atoms, and those with Pr, Nd or a noble gas.", "properties": {"work of separation": {"bar": "missed, with an error in a change of 1.18 J/m², against a bar of 0.45 and 1.44 for predicting no change", "least_change_taken_as_resolved": "1.45 J/m²"}, "contact potential": {"bar": "missed, with an error in a change of 0.41 eV, against a bar of 0.30 and 0.82 for predicting no change", "least_change_taken_as_resolved": "0.45 eV"}}}, "warnings": ["r²SCAN often makes a magnetic metal's moments too large, as it may FeSn's.", "Nothing tests how far the two crystals would react in time, or whether this interface could be grown. Other faces, endings or oxygen contents can give very different values."], "substrate": {"formula": "ScAl3", "space_group": "Pm-3m", "lattice_lengths_A": [4.079, 4.079, 4.079], "face": "(110)", "cells_in_the_ending": 1, "outer_planes_before_relaxing": "ScAl, Al₂ at 1.4 Å, ScAl at 2.9 Å", "on_the_relaxed_bare_face": "each element's outermost atom lies at a depth of 0.0 Å for Sc and 0.0 Å for Al", "bare_work_function_eV": 3.6}, "film": {"formula": "FeSn", "space_group": "P6/mmm", "lattice_lengths_A": [5.29, 5.29, 4.48], "face": "(10-10)", "cells_in_the_ending": 1, "outer_planes_before_relaxing": "Sn, Fe₂ at 0.8 Å, Sn at 1.5 Å", "on_the_relaxed_bare_face": "each element's outermost atom lies at a depth of 0.0 Å for Sn and 0.9 Å for Fe", "note": "The lattice lengths are the unstrained crystal's, and the bare levels the strained film's.", "bare_work_function_eV": 4.29}, "fit": "4 cells of FeSn(10-10) on 4 of ScAl₃(110), with [1-213] along [1-11], in 94.1 Å² and 136 atoms; the film is strained by +1.9% and −2.6% in the plane and +0.4% along its normal", "values": {"work_of_separation_J_per_m2": 1.99, "shortest_distance_across_A": 2.56, "contact_potential_eV": 0.69}, "standard_errors": {"work_of_separation_J_per_m2": 0.06, "contact_potential_eV": 0.08, "shortest_distance_across_A": 0.07}, "definitions": {"work_of_separation_J_per_m2": "The energy to part the interface into two relaxed slabs, with the film still strained.", "shortest_distance_across_A": "The shortest distance between an atom of the substrate and one of the film.", "contact_potential_eV": "The film's work function less the substrate's, on the bare faces that join.", "standard_errors": "Rough allowances for tied endings, a field in a slab, charge in r²SCAN's bands or a semimetal's gap on the k-mesh. They aren't statistical, and leave out the method's own error."}, "search": ["the learned potential PET-MAD, with D3's dispersion, relaxed 32 placings of 4 pairs of endings, and has a work of separation of 2.49 J/m² for this one", "ScAl₃ ends, before relaxing and in one cell of its face, in ScAl, Al₂ at 1.4 Å, ScAl at 2.9 Å", "FeSn ends, before relaxing and in one cell of its face, in Sn, Fe₂ at 0.8 Å, Sn at 1.5 Å", "the potential has no spin, and was given Cr in place of Fe", "in the search, magnetic FeSn kept its bulk's structure throughout"], "other_endings": ["in the same DFT with FeSn ending in FeSn, Sn at 1.5 Å, Fe₂ at 2.3 Å, which ranks 0.01 J/m² behind: contact potential +0.85 eV and work of separation 1.87 J/m², with a bare work function of 4.45 eV for FeSn and Fe–Al nearest across (its joined cell's furthest atom, of Al, moved 2.44 Å; less sure, for a rearranged joined cell)", "in the same DFT with ScAl₃ ending in Al₂, ScAl at 1.4 Å, Al₂ at 2.9 Å, which ranks 0.29 J/m² behind: contact potential +0.20 eV and work of separation 1.71 J/m², with a bare work function of 4.08 eV for ScAl₃ and Fe–Al nearest across (its joined cell's furthest atom, of Al, moved 1.72 Å; less sure, for a rearranged joined cell)", "another pair of endings ties with the first, in this ranking or in the potential's alone, so its values could have come first"], "bonding": "shortest distance across 2.56 Å (Sn–Al, the film's atom first); contacts within 1.17 times their covalent radii and 0.7 Å of both atoms' shortest: Sn–Al 3.2 per nm² at 2.56–2.79 Å, Fe–Al 4.2 per nm² at 2.66–2.69 Å, Sn–Sc 8.5 per nm² at 2.79–3.28 Å, Fe–Sc 7.4 per nm² at 2.79–3.47 Å", "magnetism": ["bulk FeSn is ferromagnetic, with 2.5 µB on Fe and 2.4 µB for each formula unit, which came lowest from 10 collinear starts in VASP's r²SCAN before it was relaxed, by 7 meV for each magnetic atom; longer and non-collinear orders weren't tried, and the real crystal's may differ", "in our DFT code's spheres, which differ from VASP's, its magnetic atoms nearest the interface have 2.5 to 2.7 µB on Fe, against 2.7 µB on Fe at the bare face; inside the slab they have 2.5 µB on Fe", "with spins started as in the bulk, the joined cell has 85.4 µB, and its parts 87.2"], "moments_of_the_structures_atoms_bohr_magnetons": [0.0, 0.01, 0.02, 0.0, 0.0, 0.0, 0.01, 0.0, 0.0, 0.0, -0.0, 0.01, 0.01, -0.0, -0.05, -0.02, -0.0, 0.0, 0.01, -0.0, 0.0, 0.0, 0.0, 0.0, -0.0, -0.0, -0.0, -0.0, 0.0, -0.0, -0.09, -0.02, 0.01, 0.0, 0.01, 0.0, 0.0, -0.0, 0.01, 0.0, 0.0, 0.0, -0.0, 0.01, -0.0, 0.01, -0.04, -0.02, 0.0, -0.0, -0.0, -0.0, 0.0, 0.0, 0.0, -0.0, -0.0, -0.0, 0.0, -0.0, -0.0, 0.0, -0.09, 0.01, 2.89, -0.13, -0.06, 2.54, 2.54, -0.06, 2.59, -0.09, -0.06, 2.54, 2.52, -0.05, 2.56, -0.08, -0.05, 2.54, 2.53, -0.05, 2.89, -0.12, -0.06, 2.53, 2.54, -0.06, 2.59, -0.09, -0.06, 2.5, 2.5, -0.06, 2.56, -0.09, -0.06, 2.54, 2.7, -0.03, 2.89, -0.13, -0.06, 2.54, 2.54, -0.06, 2.59, -0.09, -0.06, 2.52, 2.54, -0.05, 2.58, -0.08, -0.06, 2.52, 2.53, -0.04, 2.9, -0.12, -0.05, 2.54, 2.53, -0.06, 2.59, -0.1, -0.06, 2.5, 2.5, -0.06, 2.59, -0.09, -0.05, 2.7, 2.54, -0.04], "structure": {"cell_A": [[4.079, 5.769, 0.0], [-12.238, 5.769, 0.0], [0.0, 0.0, 38.4]], "symbols": "Al Al Sc Al Al Al Sc Al Al Al Sc Al Al Al Sc Al Al Al Sc Al Al Al Sc Al Al Al Sc Al Al Al Sc Al Al Al Sc Al Al Al Sc Al Al Al Sc Al Al Al Sc Al Al Al Sc Al Al Al Sc Al Al Al Sc Al Al Al Sc Al Fe Sn Sn Fe Fe Sn Fe Sn Sn Fe Fe Sn Fe Sn Sn Fe Fe Sn Fe Sn Sn Fe Fe Sn Fe Sn Sn Fe Fe Sn Fe Sn Sn Fe Fe Sn Fe Sn Sn Fe Fe Sn Fe Sn Sn Fe Fe Sn Fe Sn Sn Fe Fe Sn Fe Sn Sn Fe Fe Sn Fe Sn Sn Fe Fe Sn Fe Sn Sn Fe Fe Sn", "substrate_atoms": 64, "positions_from_the_learned_potential_A": [[-6.12, 7.14, 7.13], [-6.12, 10.16, 7.13], [-8.16, 8.65, 8.55], [-8.16, 5.77, 8.32], [-6.12, 10.11, 9.94], [-6.12, 7.2, 9.94], [-8.16, 5.77, 11.39], [-8.16, 8.65, 11.4], [-6.14, 7.24, 12.9], [-6.14, 10.13, 12.93], [-8.16, 8.65, 14.48], [-8.19, 5.82, 14.42], [-6.08, 10.16, 16.08], [-5.97, 7.29, 15.86], [-7.68, 5.83, 17.5], [-8.13, 8.66, 17.46], [-2.04, 7.14, 7.13], [-6.12, 4.39, 7.13], [-4.08, 8.65, 8.55], [-4.08, 5.77, 8.32], [-6.12, 4.34, 9.94], [-2.04, 7.2, 9.94], [-4.08, 5.77, 11.39], [-4.08, 8.65, 11.4], [-2.08, 7.22, 12.79], [-6.16, 4.38, 12.83], [-4.11, 8.74, 14.31], [-4.08, 5.82, 14.22], [-6.05, 4.43, 15.59], [-2.09, 7.23, 15.53], [-3.86, 5.61, 17.1], [-3.65, 8.8, 17.27], [-10.2, 7.14, 7.13], [2.04, 4.39, 7.13], [-0.0, 2.88, 8.55], [4.07, 5.77, 8.32], [2.04, 4.34, 9.94], [-10.2, 7.2, 9.94], [4.08, 5.77, 11.39], [-0.0, 2.88, 11.4], [-10.18, 7.18, 12.93], [2.06, 4.3, 12.91], [0.04, 2.8, 14.33], [-8.13, 11.48, 14.42], [1.9, 4.26, 15.87], [-10.23, 7.15, 16.09], [3.65, 5.72, 17.5], [-0.4, 2.74, 17.29], [-2.04, 1.38, 7.13], [-2.04, 4.39, 7.13], [-4.08, 2.88, 8.55], [-0.0, 5.77, 8.32], [-2.04, 4.34, 9.94], [-2.04, 1.43, 9.94], [-0.0, 5.77, 11.39], [-4.08, 2.88, 11.4], [-2.0, 1.39, 12.84], [-2.0, 4.32, 12.79], [-4.08, 2.88, 14.04], [0.0, 5.71, 14.22], [-2.0, 4.28, 15.54], [-2.1, 1.34, 15.61], [-0.23, 5.91, 17.1], [-4.11, 2.87, 16.55], [-7.1, 4.35, 31.27], [-5.57, 9.4, 31.27], [-8.63, 10.84, 29.74], [-6.85, 9.04, 28.98], [-8.38, 3.99, 28.98], [-10.16, 5.79, 28.21], [-5.57, 9.4, 26.68], [-7.1, 4.35, 26.68], [-10.16, 5.79, 25.14], [-8.38, 3.99, 24.38], [-6.85, 9.04, 24.38], [-7.61, 6.51, 23.61], [-7.1, 4.35, 22.08], [-5.57, 9.4, 22.08], [-8.63, 10.84, 20.55], [-6.85, 9.04, 19.78], [-8.38, 3.99, 19.78], [-10.16, 5.79, 19.01], [-0.98, 1.46, 31.27], [0.55, 6.51, 31.27], [-2.51, 7.96, 29.74], [-0.73, 6.15, 28.98], [-2.26, 1.1, 28.98], [-4.04, 2.91, 28.21], [0.55, 6.51, 26.68], [-0.98, 1.46, 26.68], [-4.04, 2.91, 25.14], [-2.26, 1.1, 24.38], [-0.73, 6.15, 24.38], [-1.49, 3.63, 23.61], [-0.98, 1.46, 22.08], [0.55, 6.51, 22.08], [-2.51, 7.96, 20.55], [-0.73, 6.15, 19.78], [-2.26, 1.1, 19.78], [-4.04, 2.91, 19.01], [-8.12, 8.68, 31.27], [-10.67, 7.96, 31.27], [-1.49, 3.63, 29.74], [0.29, 1.83, 28.98], [-9.4, 8.32, 28.98], [1.06, 4.35, 28.21], [-10.67, 7.96, 26.68], [-8.12, 8.68, 26.68], [1.06, 4.35, 25.14], [-9.4, 8.32, 24.38], [0.29, 1.83, 24.38], [-8.63, 10.84, 23.61], [-8.12, 8.68, 22.08], [-10.67, 7.96, 22.08], [-1.49, 3.63, 20.55], [0.29, 1.83, 19.78], [-9.4, 8.32, 19.78], [1.06, 4.35, 19.01], [-2.0, 5.79, 31.27], [-4.55, 5.07, 31.27], [-7.61, 6.51, 29.74], [-5.83, 4.71, 28.98], [-3.28, 5.43, 28.98], [-5.06, 7.23, 28.21], [-4.55, 5.07, 26.68], [-2.0, 5.79, 26.68], [-5.06, 7.23, 25.14], [-3.28, 5.43, 24.38], [-5.83, 4.71, 24.38], [-2.51, 7.96, 23.61], [-2.0, 5.79, 22.08], [-4.55, 5.07, 22.08], [-7.61, 6.51, 20.55], [-5.83, 4.71, 19.78], [-3.28, 5.43, 19.78], [-5.06, 7.23, 19.01]], "relaxed_positions_A": [[-6.12, 7.14, 7.13], [-6.12, 10.16, 7.13], [-8.16, 8.65, 8.55], [-8.16, 5.77, 8.32], [-6.12, 10.11, 9.94], [-6.12, 7.2, 9.94], [-8.16, 5.77, 11.39], [-8.16, 8.65, 11.4], [-6.13, 7.23, 12.9], [-6.14, 10.13, 12.93], [-8.16, 8.65, 14.45], [-8.16, 5.81, 14.39], [-6.08, 10.15, 15.96], [-5.98, 7.27, 15.83], [-7.78, 5.8, 17.38], [-8.15, 8.66, 17.41], [-2.04, 7.14, 7.13], [-6.12, 4.39, 7.13], [-4.08, 8.65, 8.55], [-4.08, 5.77, 8.32], [-6.12, 4.34, 9.94], [-2.04, 7.2, 9.94], [-4.08, 5.77, 11.39], [-4.08, 8.65, 11.4], [-2.06, 7.21, 12.82], [-6.14, 4.38, 12.85], [-4.08, 8.73, 14.3], [-4.07, 5.81, 14.25], [-6.02, 4.41, 15.64], [-2.07, 7.24, 15.6], [-3.86, 5.64, 17.16], [-3.68, 8.75, 17.26], [-10.2, 7.14, 7.13], [2.04, 4.39, 7.13], [-0.0, 2.88, 8.55], [4.07, 5.77, 8.32], [2.04, 4.34, 9.94], [-10.2, 7.2, 9.94], [4.08, 5.77, 11.39], [-0.0, 2.88, 11.4], [-10.18, 7.18, 12.93], [2.05, 4.3, 12.9], [0.01, 2.81, 14.31], [-8.16, 11.5, 14.39], [1.91, 4.28, 15.83], [-10.23, 7.16, 15.96], [3.73, 5.74, 17.38], [-0.39, 2.79, 17.27], [-2.04, 1.38, 7.13], [-2.04, 4.39, 7.13], [-4.08, 2.88, 8.55], [-0.0, 5.77, 8.32], [-2.04, 4.34, 9.94], [-2.04, 1.43, 9.94], [-0.0, 5.77, 11.39], [-4.08, 2.88, 11.4], [-2.02, 1.39, 12.85], [-2.02, 4.33, 12.82], [-4.08, 2.88, 14.12], [-0.01, 5.72, 14.26], [-2.01, 4.29, 15.61], [-2.13, 1.36, 15.65], [-0.24, 5.89, 17.17], [-4.09, 2.88, 16.72], [-7.11, 4.35, 31.27], [-5.58, 9.4, 31.27], [-8.64, 10.84, 29.74], [-6.85, 9.04, 28.97], [-8.38, 3.99, 28.97], [-10.17, 5.79, 28.21], [-5.58, 9.4, 26.67], [-7.11, 4.35, 26.67], [-10.17, 5.79, 25.14], [-8.38, 3.99, 24.38], [-6.85, 9.04, 24.38], [-7.62, 6.51, 23.65], [-7.13, 4.35, 22.08], [-5.59, 9.43, 22.03], [-8.59, 10.87, 20.6], [-6.96, 9.03, 19.77], [-8.38, 3.98, 19.68], [-10.18, 5.8, 18.96], [-0.99, 1.47, 31.27], [0.54, 6.51, 31.27], [-2.52, 7.96, 29.74], [-0.73, 6.15, 28.97], [-2.26, 1.1, 28.97], [-4.05, 2.91, 28.21], [0.54, 6.51, 26.67], [-0.99, 1.47, 26.67], [-4.05, 2.91, 25.14], [-2.26, 1.1, 24.38], [-0.73, 6.15, 24.38], [-1.51, 3.62, 23.6], [-0.97, 1.47, 22.08], [0.58, 6.47, 22.1], [-2.6, 7.93, 20.47], [-0.76, 6.11, 19.91], [-2.18, 1.11, 19.77], [-4.05, 2.91, 19.28], [-8.13, 8.68, 31.27], [-10.68, 7.96, 31.27], [-1.5, 3.63, 29.74], [0.29, 1.83, 28.97], [-9.4, 8.32, 28.97], [1.05, 4.35, 28.21], [-10.68, 7.96, 26.67], [-8.13, 8.68, 26.67], [1.05, 4.35, 25.14], [-9.4, 8.32, 24.38], [0.29, 1.83, 24.38], [-8.64, 10.84, 23.65], [-8.13, 8.68, 22.1], [-10.67, 7.93, 22.03], [-1.42, 3.66, 20.47], [0.26, 1.83, 19.69], [-9.31, 8.32, 19.77], [1.25, 4.32, 18.93], [-2.01, 5.79, 31.27], [-4.56, 5.07, 31.27], [-7.62, 6.51, 29.74], [-5.83, 4.71, 28.97], [-3.28, 5.43, 28.97], [-5.07, 7.23, 28.21], [-4.56, 5.07, 26.67], [-2.01, 5.79, 26.67], [-5.07, 7.23, 25.14], [-3.28, 5.43, 24.38], [-5.83, 4.71, 24.38], [-2.51, 7.96, 23.59], [-2.01, 5.79, 22.14], [-4.59, 5.11, 22.1], [-7.68, 6.48, 20.6], [-5.93, 4.71, 19.78], [-3.25, 5.48, 19.9], [-5.28, 7.25, 18.95]], "largest_force_eV_per_A": 0.032}, "notes_on_the_results": {"warnings": ["Real FeSn is an antiferromagnet, whose ferromagnetic layers alternate in direction."]}, "run_times": ["structure search with the learned potential PET-MAD and D3 (136 atoms): 270 s on 16 vCPUs (AMD EPYC).", "r²SCAN+rVV10 relaxation of a slab in our DFT code, 8 runs (64 to 136 atoms): 37 to 3,709 s each on 16 vCPUs (AMD EPYC, Intel Xeon).", "r²SCAN+rVV10 single point of a slab in our DFT code, 3 runs (136 atoms): 257 to 777 s each on 60 vCPUs (AMD EPYC, Intel Xeon).", "r²SCAN+rVV10 single point of a slab in our DFT code, 4 runs (64 to 72 atoms): 38 to 207 s each on 16 vCPUs (AMD EPYC)."]}